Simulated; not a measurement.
{"formula": "GaN", "space_group": "P6_3mc", "property": "the optical frequencies, with the atoms that move in each", "method": {"name": "lattice dynamics at Γ, starting from the crystal as relaxed in r²SCANh", "program": "our DFT code", "run_in": "r²SCANh", "as_run": ["Our DFT code calculated the vibrations at Γ by perturbation theory in r²SCANh, for the relaxed crystal."], "in_general": "The harmonic frequencies at the zone centre of the primitive cell are calculated in the ground state's own method and magnetic order, for a metal or an insulator. They leave out the longitudinal shift, anharmonicity and the rest of the zone, so they can't show that a crystal is stable. Against 15 or more crystals' measurements, r²SCAN's and HSE06's highest frequency was typically 2 or 3% off, more if soft. Our DFT code gives the force constants, or VASP the forces on displaced atoms, from which our own scripts take them. The scripts impose the crystal's symmetry and the acoustic sum rule, and find the modes."}, "notes": ["Our DFT code calculated the vibrations at Γ by perturbation theory in r²SCANh, for the relaxed crystal."], "values": {"lowest_optical_vibration_at_Γ_in_cm⁻¹": 145, "highest_vibration_at_Γ_without_the_longitudinal_shift_in_cm⁻¹": 711}, "structure": {"cell": {"a": 3.176, "c": 5.168}, "sites": [["Ga", "2b", "1/3", "2/3", 0], ["N", "2b", "1/3", "2/3", 0.377]], "relaxed_in": "r²SCANh", "starting_structure": "a calculated one from the Materials Project"}, "notes_on_the_results": {"notes": ["Optical vibrations at Γ in cm⁻¹, each with the element that has the largest share of its kinetic energy: 145 (×2, 89% Ga), 340 (100% Ga), 538 (83% N), 563 (×2, 83% N), 573 (×2, 89% N), 711 (100% N). In a polar crystal these are the transverse frequencies.", "Each element's frequency in cm⁻¹, if one of its atoms moved in every primitive cell, all in step, with the other atoms held, as a root mean square over sites and directions: Ga 253 and N 557. That leaves out the forces between an atom and its own copies, the nearest 3.2 Å away, so an atom that moved alone could be far faster. The root mean square of all the frequencies at Γ, with the three acoustic ones as zero, is 433 cm⁻¹."]}, "run_times": {"this_calculation": ["Our DFT code, r²SCANh DFPT Γ-point phonons with their ground state (4 atoms, 486 k-points): 6.5 min on 16 vCPUs (Intel Xeon)."]}}